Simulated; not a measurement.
{"formula": "ErCuS2", "space_group": "Pnma", "property": "self-trapping of a carrier as a small polaron", "of": {"carrier": "electron"}, "method": {"name": "r²SCAN supercell at one k-point, searched from several distortions in PBEsol, with the carrier's self-interaction avoided by taking its energy from an orbital of the distorted, neutral cell and its forces from a run with a twentieth of it, and corrected for the cell's size", "program": "VASP 6.6.1, with our DFT code for the permittivities, and pydefect 0.10.1 for the correction", "known_error": "In 34 cases in oxides and halides, of which only three were free holes, it agreed with measurement on whether a carrier traps itself."}, "notes": ["A starting distortion around a single atom was calculated for Er and Cu, and for no other element. The 4f shell of Er is frozen, so the electron can't go into it here. If it does in the real crystal, it is trapped more deeply.", "The remaining notes are on the crystal's structure and ground state.", "Er is calculated as trivalent, with its 4f electrons held in the core, so their moment and levels are left out. Its PAW file is pslibrary's, regenerated with an added f projector that was set by agreement with VASP.", "r²SCAN puts Cu's and Ag's filled d levels too high, so such a compound's gap is typically 0.6 to 1.1 eV too narrow, and can close."], "structure": {"cell": {"a": 13.278, "b": 3.911, "c": 6.214}, "sites": [["Er", "4c", 0.1341, 0.25, 0.0003], ["Cu", "4c", 0.4556, 0.25, 0.1215], ["S", "4c", 0.2956, 0.25, 0.2595], ["S", "4c", 0.4603, 0.25, 0.744]], "relaxed_in": "r²SCAN", "starting_structure": "a measured one from the Crystallography Open Database"}, "values": {"trapping_energy_eV": 0.0}, "ground_state": {"method": "r²SCAN", "program": "our DFT code", "energy_above_hull_meV_per_atom": 0, "magnetic_order_without_4f_moments": "none"}, "notes_on_the_results": {"notes": ["The supercell has 64 atoms, and its images lie 10.0 Å apart. In that cell, at one mean-value k-point, away from Γ, VASP relaxed three starting distortions with PBEsol, and then with r²SCAN the lowest that stayed localised. In r²SCAN, at that k-point, the undistorted cell's lowest empty orbital is 79% on Er, 11% on Cu and 9% on S, counting only what lies within spheres about the atoms, which would miss much of it if it is s-like.", "No self-trapped electron was found. Held on and around one Er (one with 6 S neighbours), it costs 0.30 eV more than a free electron at the conduction-band bottom, and is on the verge of spreading out. So the trapping energy is given as 0. A large polaron, wider than the cell, isn't ruled out."]}, "run_times": {"this_property": ["Our DFT code, r²SCAN single point (16 atoms, 30 k-points): 10 s on 4 vCPUs (AMD EPYC).", "Our DFT code, r²SCAN DFPT Γ-point phonons, permittivity and Born charges with their ground state (16 atoms, 48 k-points, 384-point k-mesh for the field's response in a reduced basis): 8.5 min on 16 vCPUs (AMD EPYC).", "pydefect, finite-size charge corrections, 4 runs: 2 to 3 s each on 4 vCPUs (AMD EPYC), summing to 10 s."]}}